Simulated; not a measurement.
{"formula": "AgSbO3", "space_group": "Fd-3m", "property": "relaxed structure and ground state", "method": {"name": "r²SCANh", "program": "dft", "in_general": "The crystal is relaxed with density functional theory in a plane-wave PAW code, using r²SCANh, a hybrid of r²SCAN with a tenth of exact exchange, with spin. DFT starts from a learned potential's guess (PET-MAD or PET-OMat) where that lies near the starting structure, and from the starting structure too where the guess goes far. A few collinear magnetic orders are tried wherever a moment survives, and the relaxation keeps the starting symmetry unless such an order lowers it. All this is at 0 K, for perfectly ordered crystals, without zero-point energy, spin–orbit coupling, a Hubbard U or long-range dispersion forces. Here r²SCAN relaxes each crystal first and searches its magnetic orders. r²SCANh then relaxes it again on a coarser k-mesh, and its energy is corrected to the usual mesh by the change that r²SCAN shows between the two. That leaves an error of about 2 meV per atom in an insulator, and up to 20 in a metal. Where both functionals give a crystal no moments and a gap of over 0.15 eV, and r²SCAN shows that the coarser mesh displaces its structure, that is corrected in the same way."}, "structure": {"origin_choice": 2, "cell": {"a": 10.255}, "sites": [["Ag", "16c", 0, 0, 0], ["Sb", "16d", 0.5, 0.5, 0.5], ["O", "48f", 0.4264, 0.125, 0.125]], "relaxed_in": "r²SCANh", "starting_structure": "a measured one from the Crystallography Open Database", "before_relaxation": {"space_group": "Fd-3m", "origin_choice": 2, "cell": {"a": 10.244}, "sites": [["Ag", "16c", 0, 0, 0], ["Sb", "16d", 0.5, 0.5, 0.5], ["O", "48f", 0.426, 0.125, 0.125]]}}, "values": {"volume_Å3_per_atom": 13.48, "density_g_per_cm3": 6.84, "formation_energy_eV_per_atom": -1.162, "band_gap_eV": 1.93, "least_direct_gap_eV": 1.93, "magnetic_order": "none"}, "measured": ["Measured at 298 K: a = 10.244 Å (Laurita et al., Inorganic Chemistry, 2013; COD 4336321). The relaxed volume is 0.3% larger. In the measured cell, the relaxed fractional coordinates put every atom within 0.01 Å of its measured place."], "notes_on_the_results": {"notes": ["Relaxed AgSbO₃: space group Fd-3m, 20 atoms in the primitive cell, 13.48 Å³ per atom, 6.84 g/cm³", "Neighbours: Ag has 6 O at 2.56 Å. Sb has 6 O at 1.96 Å [SbO₆ octahedron, angles 86 to 94°]. O has 2 Sb at 1.96 Å (135° apart) and 2 Ag at 2.56 Å. The shortest Ag–Ag distance is 3.63 Å, Ag–Sb 3.63 Å and Sb–Sb 3.63 Å.", "Formation energy: −1.162 eV per atom, from fcc Ag (space group Fm-3m), rhombohedral Sb (space group R-3m) and O₂ molecules.", "Magnetism: no moments. No lower state with moments came from a search in r²SCAN, or from a start with high spins in r²SCANh.", "r²SCAN had relaxed the crystal to 13.60 Å³ per atom.", "Band gap (r²SCANh): 1.93 eV, direct, at Γ. The valence bands are as high at L, to within 0.01 eV. On this structure r²SCAN's gap is 1.04 eV, and direct."]}, "run_times": {"this_calculation": ["r²SCAN single point, 6 runs (20 atoms): from 5 s (3×3×3 k-mesh) to 12 s (6×6×6 k-mesh) on 4 vCPUs, summing to 52 s.", "r²SCAN relaxation, 2 runs (20 atoms): 9 s (4×4×4 k-mesh, 6 steps) and 9 s (5×5×5 k-mesh, 2 steps) on 4 vCPUs.", "r²SCANh single point, 3 runs (20 atoms): from 13 s (3×3×3 k-mesh) to 52 s (4×4×4 k-mesh) on 16 vCPUs, summing to 93 s.", "r²SCANh single point, 2 runs (20 atoms, 3×3×3 k-mesh): 22 s and 65 s (spin-polarised) on 16 vCPUs (AMD EPYC).", "PBEsol+U single point (20 atoms, 2×2×2 k-mesh, spin-polarised): 4 s on 4 vCPUs (AMD EPYC 9R45).", "r²SCANh relaxation (20 atoms, 3×3×3 k-mesh, 5 steps): 45 s on 16 vCPUs (Intel Xeon).", "r²SCAN single point with band energies, 2 runs (20 atoms, 4×4×4 k-mesh): 9 s (bands at 6 k-points) and 13 s (bands at 20 k-points) on 4 vCPUs (AMD EPYC).", "Together these used 66 vCPU-minutes."]}}